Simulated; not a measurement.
{"material": "amorphous SiO₂/largely crystalline HfO₂ with an oxide layer of 50% Ag and 50% Ge", "family": "dipole layers between amorphous silica and largely crystalline hafnia", "design": {"dopant": "Ag", "codopant": "Ge", "share": 50}, "added_cations_1e14_per_cm2": {"Ag": 3.63, "Ge": 3.63}, "method": "Learned potentials made this structure. NEP89 quenched the two films, and PET-MAD relaxed them, and then, with every mass set to 25 u, melted the middle of the stack at 5000 K, held it at 3200 K for 4.5 ps, cooled it to 1400 K in 9 ps and then to 100 K, and relaxed it. r²SCAN at 500 eV (PAW, Γ point, dipole correction) then relaxed it for up to 12 steps, towards 0.12 eV/Å. Atoms tagged 0 stayed where the potentials put them, and those tagged 2 moved as one body. The undoped stacks' and crystalline oxides' values were calculated beforehand in the DFT code, with the same PAW files. A threshold shift is the vacuum step of a blank, which is the same stack with a layer of HfO₂, less this stack's.", "check_against_measurements": "This method missed its check: for six elements, differences between mean shifts were 0.32 V off, where 0.25 was allowed and predicting no change gives 0.44. That supports a large change's direction, and not its size. The other quantities are unchecked. No measured shift was compared for Ag. No measured shift was compared for Ge.", "limits": "There is no silicon channel, gate metal or fixed charge, and the layer was put at the interface by hand. The potentials have no explicit long-range electrostatics. PET-MAD's energies favour large dipoles more than r²SCAN's do, so it probably exaggerates differences between layers. The slab's free faces can set its gap. The melt's height is fixed by an assumed volume for each oxide, which the added thickness mostly repeats.", "note": "This is one small glass. Its step scatters from glass to glass by 0.6 to 1.2 V, depending on the layer, so only the mean of many is a prediction. A state's shares are as the DFT code divides it among the atoms, and another division would give other shares.", "zero_of_the_shifts": "The blank only adds HfO₂ to HfO₂, which should shift nothing, yet its vacuum step lies 0.26 ± 0.05 V from that of the stack with no layer, for an unknown cause. So the zero of these shifts is unsure by about that much, and those from the blank were mostly more negative than the measured ones.", "threshold_shift_of_all_cells_V": {"mean": -0.768, "standard_error": 0.079, "cells": 123, "mean_from_the_stack_with_no_layer": -0.512}, "r2SCAN": {"vacuum_step_hafnia_less_silica_eV": -1.17, "slab_gap_eV": 2.644, "highest_filled_state_shares": {"O": 0.42, "Si": 0.0, "Hf": 0.04, "Ag": 0.54, "Ge": 0.01}, "lowest_empty_state_shares": {"O": 0.47, "Si": 0.02, "Hf": 0.08, "Ag": 0.38, "Ge": 0.05}, "threshold_shift_V": -0.212, "largest_force_left_eV_per_angstrom": 0.111, "dopants": {"Ag": {"effective_coordination_number": 2.94, "oxygen_bond_angstrom": 2.327, "share_of_its_oxygens_on_Si": 0.18, "share_of_its_oxygens_on_Hf": 0.82}, "Ge": {"effective_coordination_number": 4.56, "oxygen_bond_angstrom": 1.8, "share_of_its_oxygens_on_Si": 0.32, "share_of_its_oxygens_on_Hf": 0.68}}, "Si_O_Si_bridges": 43, "oxygens_on_one_Si": 10, "O_O_bonds": 0}, "structure_from_the_learned_potentials": {"cell_angstrom": [10.5, 10.5, 29.0], "elements": "O O O O O O O O Si O Si O O O Si O Si O O Si O Si O O Si Si Si O O O Si O O O Si O Si O O O Si O O O O O O O O Si Si Si Si O Si O O O O Si O O Si O Si O Si O O O Si Si Hf O O Hf Hf O O O O Hf O O O O O Hf O Hf O O O O Hf O O Hf O Hf O Hf O O O O O O Hf O O O O Hf Hf Hf O Hf O O Hf O O O Hf O Hf O O O Hf Hf O O Hf O Hf O O O Hf O Hf O Ag Ag Ge O Ge O O O O O O Ge Ag O Ge O Ag O", "tags": "001010101101101100101000000111100101010101101000101000101111001110101011212122221212212111121121211212122211222212112122112122122122112111121211111111111111111111", "positions_angstrom": [[5.346, 7.885, 5.648], [6.791, 5.822, 6.048], [8.555, 7.233, 10.921], [0.037, 2.566, 6.864], [6.424, 6.315, 12.297], [3.437, 4.273, 8.283], [8.189, 3.621, 12.233], [1.665, 0.792, 5.896], [3.716, 9.506, 12.771], [7.581, 1.746, 10.519], [1.586, 2.216, 6.658], [7.183, 5.202, 9.954], [10.291, 9.273, 11.231], [2.336, 8.826, 7.394], [8.208, 0.613, 9.551], [1.755, 3.311, 10.151], [7.77, 0.373, 6.496], [4.191, 5.452, 6.024], [7.979, 1.213, 13.184], [1.474, 7.513, 7.87], [5.739, 2.43, 12.256], [8.383, 5.905, 6.318], [7.542, 0.557, 8.092], [5.347, 9.317, 7.844], [9.937, 8.491, 6.108], [5.214, 8.133, 8.959], [2.143, 9.734, 6.033], [0.354, 3.48, 12.299], [8.255, 8.976, 12.826], [7.916, 9.714, 10.288], [0.442, 0.075, 10.482], [5.153, 6.782, 8.043], [8.458, 3.424, 8.183], [3.006, 2.599, 12.353], [2.932, 2.97, 9.098], [4.212, 0.284, 11.856], [5.375, 6.476, 6.446], [1.309, 9.237, 17.594], [8.534, 5.994, 7.943], [3.961, 8.574, 9.808], [9.028, 3.075, 6.685], [7.267, 8.243, 17.417], [9.644, 4.655, 10.23], [8.937, 9.77, 6.197], [9.737, 5.7, 12.834], [9.098, 7.178, 5.571], [3.725, 9.862, 5.592], [1.899, 6.135, 7.091], [9.846, 0.743, 9.488], [8.52, 4.809, 9.053], [8.741, 8.777, 11.304], [2.922, 4.879, 6.852], [5.168, 9.394, 6.216], [10.449, 7.977, 7.562], [7.91, 8.283, 15.948], [0.84, 8.941, 5.329], [6.27, 7.742, 10.076], [1.748, 9.988, 9.76], [0.967, 1.134, 11.564], [1.534, 2.648, 11.618], [6.382, 10.398, 5.782], [2.355, 1.893, 8.044], [2.452, 8.613, 10.258], [4.131, 2.296, 10.026], [7.38, 2.232, 12.057], [8.192, 1.866, 5.988], [4.307, 1.889, 11.613], [2.261, 3.598, 6.06], [1.693, 7.382, 9.489], [8.988, 4.465, 5.833], [9.576, 4.442, 11.871], [7.061, 6.564, 10.836], [3.752, 2.531, 23.246], [7.069, 7.354, 14.89], [2.462, 4.284, 23.616], [5.432, 7.556, 18.235], [1.086, 4.283, 22.146], [10.464, 9.534, 21.85], [7.744, 6.026, 21.656], [7.738, 9.528, 21.655], [4.458, 5.684, 19.046], [3.748, 9.531, 23.247], [6.626, 7.621, 20.033], [5.217, 6.032, 21.848], [4.902, 7.781, 23.667], [4.548, 1.571, 16.454], [2.49, 9.532, 21.664], [3.101, 6.261, 15.827], [1.736, 1.13, 15.978], [2.924, 2.738, 16.304], [2.364, 4.371, 15.298], [7.708, 7.78, 23.608], [8.709, 0.516, 18.825], [4.417, 2.918, 19.107], [1.085, 7.784, 22.148], [6.713, 5.74, 17.999], [2.457, 0.782, 23.618], [2.244, 9.548, 19.43], [1.188, 7.772, 19.936], [3.754, 6.031, 23.244], [1.252, 0.786, 20.05], [6.337, 4.283, 22.141], [9.497, 7.904, 16.199], [10.149, 7.784, 23.671], [4.904, 4.282, 23.669], [2.46, 7.784, 23.62], [1.405, 4.374, 19.96], [2.926, 10.023, 14.056], [8.997, 9.531, 23.239], [2.494, 6.035, 21.663], [10.466, 2.534, 21.85], [5.213, 9.534, 21.851], [3.487, 0.588, 18.959], [8.998, 2.532, 23.24], [5.31, 1.142, 18.214], [1.476, 9.748, 15.357], [4.9, 0.783, 23.671], [2.569, 2.336, 19.578], [7.707, 0.784, 23.604], [10.147, 0.782, 23.668], [0.07, 7.551, 17.864], [9.82, 5.656, 18.169], [7.71, 4.285, 23.617], [4.386, 7.498, 16.625], [6.33, 0.783, 22.139], [7.74, 2.54, 21.656], [7.608, 9.499, 19.385], [10.469, 6.034, 21.855], [10.151, 4.281, 23.67], [5.759, 9.689, 18.454], [1.083, 0.783, 22.146], [8.998, 6.03, 23.242], [1.823, 3.078, 17.916], [1.858, 7.691, 15.179], [6.332, 7.783, 22.138], [3.684, 8.093, 19.358], [2.672, 6.297, 19.522], [10.366, 10.192, 14.274], [1.853, 6.342, 17.691], [2.492, 2.529, 21.664], [8.033, 6.009, 19.529], [5.214, 2.534, 21.85], [8.013, 2.457, 19.499], [6.6, 4.268, 20.002], [10.415, 0.86, 17.348], [5.448, 3.919, 14.754], [10.451, 4.166, 18.877], [6.575, 0.926, 20.05], [5.765, 7.145, 13.718], [7.846, 9.851, 15.406], [9.673, 2.772, 18.234], [9.118, 4.275, 20.107], [4.498, 4.326, 16.824], [6.686, 2.76, 17.986], [5.033, 8.638, 13.138], [5.527, 4.298, 18.384], [0.616, 4.948, 14.326], [4.526, 6.071, 14.295], [8.662, 10.276, 13.93], [9.084, 7.904, 19.224], [0.666, 7.452, 13.17], [2.586, 8.607, 11.892]]}, "structure_after_r2SCAN": {"cell_angstrom": [10.5, 10.5, 29.0], "elements": "O O O O O O O O Si O Si O O O Si O Si O O Si O Si O O Si Si Si O O O Si O O O Si O Si O O O Si O O O O O O O O Si Si Si Si O Si O O O O Si O O Si O Si O Si O O O Si Si Hf O O Hf Hf O O O O Hf O O O O O Hf O Hf O O O O Hf O O Hf O Hf O Hf O O O O O O Hf O O O O Hf Hf Hf O Hf O O Hf O O O Hf O Hf O O O Hf Hf O O Hf O Hf O O O Hf O Hf O Ag Ag Ge O Ge O O O O O O Ge Ag O Ge O Ag O", "tags": "001010101101101100101000000111100101010101101000101000101111001110101011212122221212212111121121211212122211222212112122112122122122112111121211111111111111111111", "positions_angstrom": [[5.346, 7.885, 5.648], [6.791, 5.822, 6.048], [8.542, 7.251, 10.844], [0.037, 2.566, 6.864], [6.328, 6.314, 12.231], [3.437, 4.273, 8.283], [8.162, 3.61, 12.167], [1.665, 0.792, 5.896], [3.614, 9.601, 12.727], [7.446, 1.806, 10.422], [1.586, 2.216, 6.658], [7.174, 5.197, 9.937], [10.233, 9.335, 11.232], [2.336, 8.826, 7.394], [8.17, 0.656, 9.554], [1.742, 3.33, 10.132], [7.77, 0.373, 6.496], [4.191, 5.452, 6.024], [7.809, 1.226, 13.037], [1.474, 7.513, 7.87], [5.656, 2.541, 12.211], [8.383, 5.905, 6.318], [7.542, 0.557, 8.092], [5.347, 9.317, 7.844], [9.937, 8.491, 6.108], [5.214, 8.133, 8.959], [2.143, 9.734, 6.033], [0.362, 3.613, 12.324], [8.149, 8.923, 12.767], [7.868, 9.762, 10.288], [0.408, 0.13, 10.498], [5.153, 6.782, 8.043], [8.458, 3.424, 8.183], [2.97, 2.674, 12.348], [2.932, 2.97, 9.098], [4.16, 0.352, 11.81], [5.375, 6.476, 6.446], [0.908, 9.506, 17.278], [8.534, 5.994, 7.943], [3.934, 8.568, 9.78], [9.028, 3.075, 6.685], [6.864, 8.505, 17.216], [9.646, 4.672, 10.222], [8.937, 9.77, 6.197], [9.455, 5.73, 12.814], [9.098, 7.178, 5.571], [3.725, 9.862, 5.592], [1.899, 6.135, 7.091], [9.801, 0.816, 9.524], [8.52, 4.809, 9.053], [8.701, 8.79, 11.26], [2.922, 4.879, 6.852], [5.168, 9.394, 6.216], [10.449, 7.977, 7.562], [7.523, 8.42, 15.756], [0.84, 8.941, 5.329], [6.27, 7.76, 10.066], [1.696, 10.034, 9.741], [0.926, 1.211, 11.568], [1.49, 2.732, 11.622], [6.382, 10.398, 5.782], [2.355, 1.893, 8.044], [2.423, 8.661, 10.235], [4.124, 2.32, 10.008], [7.274, 2.294, 11.956], [8.192, 1.866, 5.988], [4.248, 1.948, 11.594], [2.261, 3.598, 6.06], [1.666, 7.411, 9.488], [8.988, 4.465, 5.833], [9.532, 4.463, 11.867], [7.05, 6.565, 10.809], [3.24, 2.858, 22.9], [6.751, 7.364, 14.798], [1.951, 4.611, 23.27], [4.949, 7.877, 17.906], [0.574, 4.609, 21.8], [9.952, 9.86, 21.504], [7.232, 6.353, 21.309], [7.226, 9.854, 21.309], [4.007, 6.032, 18.777], [3.236, 9.858, 22.901], [6.137, 7.951, 19.701], [4.705, 6.358, 21.502], [4.39, 8.108, 23.321], [4.109, 2.018, 16.041], [1.978, 9.858, 21.317], [2.78, 6.397, 15.528], [1.336, 1.401, 15.716], [2.38, 3.082, 16.006], [1.783, 4.63, 14.948], [7.196, 8.106, 23.262], [8.234, 0.832, 18.538], [3.872, 3.248, 18.751], [0.573, 8.11, 21.802], [6.224, 6.039, 17.669], [1.945, 1.108, 23.272], [1.797, 9.885, 19.101], [0.725, 8.098, 19.602], [3.242, 6.358, 22.898], [0.767, 1.109, 19.706], [5.825, 4.609, 21.795], [9.1, 8.055, 15.956], [9.637, 8.11, 23.325], [4.392, 4.608, 23.322], [1.948, 8.111, 23.273], [0.901, 4.676, 19.642], [2.84, 10.182, 13.996], [8.485, 9.858, 22.893], [1.982, 6.362, 21.316], [9.954, 2.86, 21.504], [4.701, 9.86, 21.505], [2.953, 0.945, 18.511], [8.487, 2.859, 22.894], [4.802, 1.474, 17.827], [1.263, 9.958, 15.156], [4.388, 1.109, 23.324], [2.034, 2.677, 19.248], [7.195, 1.11, 23.258], [9.635, 1.109, 23.322], [-0.332, 7.812, 17.622], [9.372, 5.924, 17.766], [7.198, 4.611, 23.271], [3.995, 7.769, 16.252], [5.818, 1.11, 21.792], [7.228, 2.867, 21.31], [7.122, 9.811, 19.038], [9.957, 6.361, 21.509], [9.639, 4.607, 23.324], [5.277, 10.026, 18.036], [0.571, 1.109, 21.8], [8.486, 6.357, 22.896], [1.186, 3.441, 17.607], [1.538, 7.894, 14.936], [5.821, 8.11, 21.792], [3.216, 8.43, 19.019], [2.215, 6.618, 19.221], [10.12, 10.341, 14.154], [1.421, 6.598, 17.406], [1.98, 2.856, 21.318], [7.562, 6.324, 19.188], [4.702, 2.86, 21.504], [7.496, 2.789, 19.142], [6.096, 4.569, 19.669], [9.879, 1.175, 16.932], [4.939, 3.824, 14.508], [9.998, 4.414, 18.46], [6.038, 1.254, 19.677], [5.529, 7.154, 13.563], [7.463, 9.966, 15.188], [9.07, 3.114, 17.779], [8.647, 4.575, 19.719], [3.89, 4.716, 16.564], [6.151, 3.105, 17.634], [4.923, 8.713, 13.059], [5.016, 4.636, 18.068], [-0.435, 5.121, 14.936], [4.222, 6.107, 14.039], [8.434, 10.306, 13.796], [8.643, 8.168, 18.959], [0.356, 7.289, 13.229], [2.516, 8.695, 11.859]]}, "run_times": ["melt and quench of 2 cells with the learned potential PET-MAD, 64 runs (162 atoms): 2,078 to 6,622 s each on 4 vCPUs (AMD EPYC, Intel Xeon).", "r²SCAN relaxation, 127 runs (162 atoms): 109 to 910 s each on 16 vCPUs (AMD EPYC, Intel Xeon).", "HSE06 single point, 3 runs (162 atoms): 580 to 706 s each on 16 vCPUs (AMD EPYC)."]}